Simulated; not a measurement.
{"formula": "BaZrN2", "space_group": "P4/nmm", "property": "spin–orbit splittings at the band edges", "method": {"name": "r²SCAN with spin–orbit coupling", "program": "dft", "known_error": "In our tests on 11 semiconductors with no atom heavier than tellurium, r²SCAN's split-off energies were typically 5% under the measured ones (in Carrier and Wei, arXiv:cond-mat/0403409), while its gaps are usually too narrow, and its spin splittings have had only one test against measurement (Sakano et al., arXiv:1205.3005)."}, "notes": ["The bands, and so the gap, were made self-consistent with spin–orbit coupling, with no atom moved.", "The crystal has an inversion, which with time reversal keeps every level twofold, so no band's spins are split.", "The remaining notes are on the crystal's structure and ground state.", "The gap in r²SCAN is typically 20 to 30% too narrow, by our tests."], "caution": "The crystal's structure or ground state is in some doubt; see the notes after the results.", "values": {"r²SCAN_gap_without_the_coupling_eV": 1.47, "r²SCAN_gap_with_the_coupling_eV": 1.41, "valence_top_at": "Z", "conduction_bottom_at": "Γ", "valence_spin_splitting_meV": 0, "valence_spin_splitting_coefficient_α_eV_Å": 0, "conduction_spin_splitting_meV": 0, "conduction_spin_splitting_coefficient_α_eV_Å": 0}, "measured": ["Measured: band gap 1.97 eV (polycrystal, optical absorption edge)."], "structure": {"origin_choice": 2, "cell": {"a": 4.17, "c": 8.401}, "sites": [["Ba", "2c", 0.25, 0.25, 0.3481], ["Zr", "2c", 0.25, 0.25, 0.9124], ["N", "2a", 0.75, 0.25, 0], ["N", "2c", 0.25, 0.25, 0.6754]], "relaxed_in": "r²SCAN", "starting_structure": "a calculated one from the Materials Project"}, "ground_state": {"method": "r²SCAN", "program": "dft", "energy_above_hull_meV_per_atom": 0, "magnetic_order": "none"}, "notes_on_the_results": {"notes": ["Without the coupling, neither edge is a threefold level that lies clear of the other bands, so no split-off energy is given.", "The remaining notes are on the crystal's structure and ground state.", "Learned potentials relaxed some other structures of this formula and put them higher, and DFT didn't calculate them, so one may still be lower."]}, "run_times": {"this_property": ["r²SCAN+SOC single point with band energies (8 atoms, 64 k-points, with a search for the band edges): 22 s on 16 vCPUs (AMD EPYC)."]}}